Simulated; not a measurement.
{"formula": "TiIrTe4", "space_group": "P2/m", "property": "orbital make-up of the electronic states", "method": {"name": "r²SCAN+rVV10, with Löwdin's projections of the states", "program": "our DFT code", "known_error": "In our tests on 61 crystals, our DFT code and VASP agreed within 0.05 eV on a centre and 1 point on a share nine times in ten, but another choice of orbitals often changes a share by 10 to 60% of itself, and typically moves a centre by 0.1 eV, or by 0.3 for an early metal's d and 0.7 for a metal's p."}, "notes": ["Our DFT code projects the states on free atoms' orbitals, made orthogonal by Löwdin's method, and our own script averages over energy, so counts and shares are approximate.", "A shell's centre is the mean energy of the middle 80% of its filled states, over all its element's atoms, and its marks are the means around their 10% and 90% points. Its count includes its share of the bonds, so a formally empty shell has one too.", "Energies are from the Fermi level, and states are counted down to −12 eV, or −17 for Ti 3d, Te 5s and Te 5p. A shell may have gaps between its marks, so its centre is a mean and needn't be a level. Weight in a distant band can pull a mark far out, and the centre too.", "Densities of states are of both spins, and are converged to about 5%, except beside narrow peaks and in dips. Those at the Fermi level are averaged over about 0.1 eV, so beside a steep edge they take in its tail.", "The rest of the states lies in shells that aren't named, such as most elements' outer s, or in no orbital, as between the atoms. Most metals' empty p shells aren't projected on, so their neighbours' counts and shares take in part of that weight.", "These states are calculated without spin–orbit coupling, which would split Ir 5d and Te 5p."], "structure": {"cell": {"a": 6.243, "b": 3.827, "c": 6.732, "beta": 92.06}, "sites": [["Ti", "1a", 0, 0, 0], ["Ir", "1e", 0.5, 0.5, 0], ["Te", "2m", 0.3424, 0, 0.7587], ["Te", "2n", 0.1748, 0.5, 0.2544]], "relaxed_in": "r²SCAN+rVV10", "starting_structure": "a calculated one from the Alexandria database"}, "values": {"filled_shells": {"Ti 3d": {"electrons_per_atom": 2.8, "centre_eV": -2.43, "lower_mark_eV": -6.0, "upper_mark_eV": -0.8}, "Ir 5d": {"electrons_per_atom": 8.1, "centre_eV": -3.05, "lower_mark_eV": -5.3, "upper_mark_eV": -1.0}, "Te 5s": {"electrons_per_atom": 1.9, "centre_eV": -11.52, "lower_mark_eV": -12.5, "upper_mark_eV": -7.7}, "Te 5p": {"electrons_per_atom": 4.2, "centre_eV": -3.16, "lower_mark_eV": -5.3, "upper_mark_eV": -0.9}}, "states_at_the_fermi_level_per_eV_per_atom": 0.48, "mean_states_per_eV_per_atom_in_ranges_from_the_fermi_level": {"−1.5 to 0 eV": 0.61, "−0.3 to 0 eV": 0.47, "0 to 0.3 eV": 0.41, "0 to 1.5 eV": 0.8}, "shares_at_the_fermi_level_percent": {"Te 5p": 57, "Ir 5d": 22, "Ti 3d": 17, "Te 5s": 1, "the rest": 3}, "states_at_the_fermi_level_per_eV_per_atom_of_its_element": {"Ti 3d": 0.49, "Ir 5d": 0.64, "Te 5s": 0.008, "Te 5p": 0.41}}, "ground_state": {"method": "r²SCAN+rVV10", "program": "our DFT code", "energy_above_hull_meV_per_atom": 98, "magnetic_order": "none"}, "notes_on_the_results": {"notes": ["Within 1.5 eV of the Fermi level the density of states, per eV and atom and averaged over about 0.1 eV, is highest (1.65) at +1.25 eV. It stays above half of that from +0.68 to +1.38 eV. Within 1.5 eV of the Fermi level it is lowest (0.27) at +0.45 eV."]}, "run_times": {"this_property": ["Our DFT code, r²SCAN+rVV10 single point with density of states (6 atoms, 324 k-points, 1,870-point k-mesh for the density of states): 34 s on 16 vCPUs (Intel Xeon)."]}}